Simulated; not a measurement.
{"formula": "AgIn2Sn", "space_group": "P4/mmm", "property": "Bader charges", "method": {"name": "r²SCAN, with Bader's analysis of the density", "program": "our DFT code", "known_error": "In our tests on over 100 crystals, our DFT code's and VASP's mean charges of an element differed by 0.01 e in the median, and by about 0.3 e at most, in perchlorates, where our DFT code's match a calculation with all the electrons."}, "notes": ["A Bader charge is not an oxidation state: in a salt it's usually smaller, and in an alloy it also counts how the atoms share the space.", "Our own script averages the atoms' charges, and gives any maximum of the density on a bond between two like atoms of a non-metal or metalloid to those atoms.", "Electrons between the atoms, as in an electride, count as an atom's unless the density has a maximum there.", "The values leave out spin–orbit coupling.", "The remaining notes are on the crystal's structure and ground state.", "r²SCAN puts grey tin, the reference for Sn, about 0.1 eV per atom too far below white tin, the metal (against the real difference in Mehl et al., arXiv:2010.07168). So a metal's formation energy can be about 0.1 eV too high for each Sn atom, as our fit to measured intermetallics also finds, with a wide scatter. That changes its energy above the hull only where elemental Sn is a competing phase."], "values": {"mean_charges_e": {"Ag": -0.27, "In": 0.16, "Sn": -0.04}, "mean_basin_volumes_Å3": {"Ag": 20.6, "In": 23.1, "Sn": 27.5}}, "structure": {"cell": {"a": 3.241, "c": 8.982}, "sites": [["Ag", "1a", 0, 0, 0], ["In", "2h", 0.5, 0.5, 0.2183], ["Sn", "1b", 0, 0, 0.5]], "relaxed_in": "r²SCAN", "starting_structure": "a calculated one from the Alexandria database"}, "ground_state": {"method": "r²SCAN", "program": "our DFT code", "energy_above_hull_meV_per_atom": 120, "magnetic_order": "none"}, "run_times": {"this_property": ["Our DFT code, r²SCAN single point with Bader charges (4 atoms, 2,250 k-points): 20 s on 4 vCPUs (AMD EPYC)."]}}